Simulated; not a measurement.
{"formula": "CsBaCrH6", "space_group": "P3m1", "property": "magnetic ground state among collinear orders", "method": {"name": "r²SCAN", "program": "dft", "known_error": "On insulators without a U in our tests, it told rightly whether a magnet has a net moment or is an antiferromagnet in 124 of 135, missed measured ordered moments by 0.4 μB on average, and gave an order to 9 of 22 that really have none. Its competing phases and elements may have used any of our builds. Put on one zero, their energies agreed within 0.13 meV per atom in nine of ten, but about one magnetic run in fifty ended in another state."}, "notes": ["The moments are spins alone, and a site's is that within a sphere whose radius is about 0.4 of its atom's shortest bond."], "caution": "Some of these results are doubtful; see the notes after them.", "structure": {"cell": {"a": 5.664, "c": 5.21}, "sites": [["Cs", "1a", 0, 0, 0], ["Ba", "1b", "1/3", "2/3", 0.4584], ["Cr", "1c", "2/3", "1/3", 0.6623], ["H", "3d", 0.5145, 0.4855, 0.838], ["H", "3d", 0.8133, 0.1867, 0.4743]], "relaxed_in": "r²SCAN", "starting_structure": "a calculated one from the Alexandria database"}, "values": {"magnetic_order": "antiferromagnetic", "kind_of_order_is_decided_in_this_method": true, "net_moment_μB_per_formula_unit": 0.0, "site_moments_μB": {"Cr": [2.15, -2.15]}, "list_of_orders": [{"order": "the ground state's order (spins opposed in all of the Cr–Cr pairs at 5.21 Å and 2/3 at 5.66 Å)", "energy_meV_per_magnetic_atom": -2.6}, {"order": "spins opposed in all of the Cr–Cr pairs at 5.21 Å and none at 5.66 Å", "energy_meV_per_magnetic_atom": -1.1}, {"order": "spins opposed in none of the Cr–Cr pairs at 5.21 Å and 2/3 at 5.66 Å", "energy_meV_per_magnetic_atom": -1.0}, {"order": "parallel spins", "energy_meV_per_magnetic_atom": 0}]}, "ground_state": {"method": "r²SCAN", "program": "dft", "energy_above_hull_meV_per_atom": 33}, "notes_on_the_results": {"notes": ["By their coarse meshes of k-points, the list's energies can be several meV off.", "Spins are opposed in all of the Cr–Cr pairs at 5.21 Å and in 2/3 at 5.66 Å. The spins form alternating (011) layers, 3.6 Å apart.", "This is the lowest state found from five collinear starts. The list's distances and energies, per Cr, are from rougher runs with fewer k-points, on the structure relaxed from parallel spins. With the full k-points, and relaxed only where that promised a gain, this state lies 2.5 meV per Cr below parallel spins. Relaxing this order promised next to no gain, so its structure is the one to which the parallel start relaxed. The list leaves out the state without moments, which lies at +2831.", "Without a U, the gap in r²SCAN of a compound with moments on an open d shell can be several times too narrow."]}}